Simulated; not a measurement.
{"formula": "HfSiO4", "space_group": "I4_1/amd", "property": "a dopant's or impurity's charge states, levels and formation energy", "of": {"defect": "interstitial W"}, "series": ["Guests between the atoms in HfSiO4 (I4_1/amd)", "W between the atoms in different crystals"], "results": {"r²SCAN": {"method": {"name": "r²SCAN supercell at one k-point, searched from several starting structures in PBEsol, corrected for its size, and set against HSE06's band edges, with the energies of the states that are stable or nearly so from a larger supercell of 252 atoms", "program": "VASP 6.6.1 for the supercells and the alignment of the band edges, and our DFT code for the host's permittivities, gap in HSE06 and competing phases, with our own scripts for the search, the relaxations and the size correction", "known_error": "As it's run here, against 10 measured levels of interstitials (all in Si or Ge), this method was 0.08 eV off on average, or 7% of the gap (18% at worst), where guessing mid-gap is 27% off. Any that it didn't find in the gap (2) count as at its edge. That passed our mark. As it's run here, against 33 measured levels of 4d and 5d metals on a site (21 in Si or Ge), this method was 0.18 eV off on average, or 14% of the gap (35% at worst), and mostly too high, where guessing mid-gap is 26% off. Any that it didn't find in the gap (5) count as at its edge. That passed our mark. The tests of the method as it's run here weren't blind: the calculation, and our rules for which values count, were refined after results on those cases had been seen, though nothing was fitted to them. Formation energies were checked only for 8 interstitial 3d metals in Si, and were 0.43 eV (16%) from measured ones on average, and mostly too low.", "formation_energies": "They are VASP's, all lowered by 0.09 eV, which is our DFT code's difference from it on single points at a charge of +2, each with its own elements. That is because VASP's PAW files here are lighter. At a charge of +6 the shifted energy still lies about 0.45 eV above our DFT code's."}, "values": {"host_band_gap_in_HSE06_eV": 7.25, "stable_charges": [6, 5, 4, 3, 2, 1, 0, -1, -2, -4], "transition_levels": [{"charges": "+6/+5", "above_valence_band_eV": 1.45, "below_conduction_band_eV": 5.8}, {"charges": "+5/+4", "above_valence_band_eV": 2.51, "below_conduction_band_eV": 4.74}, {"charges": "+4/+3", "above_valence_band_eV": 2.62, "below_conduction_band_eV": 4.63}, {"charges": "+3/+2", "above_valence_band_eV": 3.14, "below_conduction_band_eV": 4.11}, {"charges": "+2/+1", "above_valence_band_eV": 4.29, "below_conduction_band_eV": 2.95}, {"charges": "+1/0", "above_valence_band_eV": 5.14, "below_conduction_band_eV": 2.11}, {"charges": "0/-1", "above_valence_band_eV": 5.24, "below_conduction_band_eV": 2.0}, {"charges": "-1/-2", "above_valence_band_eV": 5.45, "below_conduction_band_eV": 1.79}, {"charges": "-2/-4", "above_valence_band_eV": 6.13, "below_conduction_band_eV": 1.12}], "formation_energy_with_fermi_level_at_valence_band_top_eV": {"+6": -9.51, "+5": -8.06, "+4": -5.55, "+3": -2.94, "+2": 0.2, "+1": 4.5, "0": 9.63, "-1": 14.88, "-2": 20.32, "-3": 26.58, "-4": 32.58}, "formation_energy_with_fermi_level_in_mid_gap_eV": 7.45, "growth_for_these_energies": {"favours_the_defect": "most", "chemical_potentials_from_elements_at_0_K_eV": {"W": 0.0}, "in_equilibrium_with": ["elemental W"]}, "unpaired_electrons": {"+6": 0, "+5": 1, "+4": null, "+3": 3, "+2": 2, "+1": 1, "0": 0, "-1": 1, "-2": 0, "-4": 0}, "capture_of_a_carrier": {"charge_before": 3, "captures": "electron", "zero_phonon_line_eV": 4.1, "relaxation_energy_eV": 0.92, "mean_phonon_energy_meV": 76, "huang_rhys_factor": 12.1, "classical_barrier_to_nonradiative_capture_eV": 2.74, "emission_peak_if_radiative_eV": 3.18, "emission_width_at_300_K_eV": 0.66}}, "bader_charges": {"method": "Bader's partition of r²SCAN's density in our DFT code, on VASP's structures and spins, in units of e. They are usually much smaller than formal charges.", "by_the_cell's_charge": {"+5": {"guest": 2.71, "nearest_neighbours": [{"element": "O", "count": 5, "mean_charge": -1.32, "in_the_perfect_crystal": -1.53}]}, "+4": {"guest": 2.33, "nearest_neighbours": [{"element": "O", "count": 5, "mean_charge": -1.35, "in_the_perfect_crystal": -1.53}]}, "+3": {"guest": 1.93, "nearest_neighbours": [{"element": "O", "count": 6, "mean_charge": -1.49, "in_the_perfect_crystal": -1.53}]}, "+2": {"guest": 1.55, "nearest_neighbours": [{"element": "O", "count": 6, "mean_charge": -1.5, "in_the_perfect_crystal": -1.53}]}, "+1": {"guest": 1.14, "nearest_neighbours": [{"element": "Si", "count": 2, "mean_charge": 3.31, "in_the_perfect_crystal": 3.32}, {"element": "O", "count": 6, "mean_charge": -1.52, "in_the_perfect_crystal": -1.53}]}, "0": {"guest": 0.59, "nearest_neighbours": [{"element": "Si", "count": 2, "mean_charge": 3.23, "in_the_perfect_crystal": 3.32}, {"element": "O", "count": 6, "mean_charge": -1.51, "in_the_perfect_crystal": -1.53}]}, "−1": {"guest": 0.46, "nearest_neighbours": [{"element": "Si", "count": 2, "mean_charge": 2.96, "in_the_perfect_crystal": 3.32}, {"element": "O", "count": 5, "mean_charge": -1.49, "in_the_perfect_crystal": -1.53}]}, "−2": {"guest": 0.16, "nearest_neighbours": [{"element": "Si", "count": 2, "mean_charge": 2.87, "in_the_perfect_crystal": 3.32}, {"element": "O", "count": 5, "mean_charge": -1.49, "in_the_perfect_crystal": -1.53}]}, "−4": {"guest": -0.19, "nearest_neighbours": [{"element": "Si", "count": 2, "mean_charge": 2.39, "in_the_perfect_crystal": 3.32}, {"element": "O", "count": 4, "mean_charge": -1.43, "in_the_perfect_crystal": -1.53}]}}}, "second_code": {"method": "Our DFT code repeated the stable states in r²SCAN as single points on VASP's structures and spins, with its own PAW files and its own energies of the elements. It then searched each for a lower electronic state, with the spin free and the atoms held. The structures, the band edges, any change in a larger supercell and any hydrogen-like estimate are taken from the first calculation, so those aren't checked.", "levels_above_valence_band": {"(+6/+5)": {"VASP_eV": 1.45, "dft_eV": 1.59, "difference_as_percent_of_the_gap": 2.1}, "(+5/+4)": {"VASP_eV": 2.51, "dft_eV": 2.63, "difference_as_percent_of_the_gap": 1.6}, "(+4/+3)": {"VASP_eV": 2.62, "dft_eV": 2.73, "difference_as_percent_of_the_gap": 1.6}, "(+3/+2)": {"VASP_eV": 3.14, "dft_eV": 3.21, "difference_as_percent_of_the_gap": 0.9}, "(+2/+1)": {"VASP_eV": 4.29, "dft_eV": 4.34, "difference_as_percent_of_the_gap": 0.6}, "(+1/0)": {"VASP_eV": 5.14, "dft_eV": 5.2, "difference_as_percent_of_the_gap": 0.9}, "(0/−1)": {"VASP_eV": 5.24, "dft_eV": 5.25, "difference_as_percent_of_the_gap": 0.2}, "(−1/−2)": {"VASP_eV": 5.45, "dft_eV": 5.47, "difference_as_percent_of_the_gap": 0.3}, "(−2/−4)": {"VASP_eV": 6.13, "dft_eV": 6.15, "difference_as_percent_of_the_gap": 0.3}}, "formation_energy_from_the_elements_in_mid_gap": {"VASP_eV": 7.54, "dft_eV": 7.45, "difference_as_percent": -1.2}, "search_by_charge": {"+6": "It found no state more than 0.05 eV lower.", "+5": "It found no state more than 0.05 eV lower.", "+4": "It found no state more than 0.05 eV lower.", "+3": "It found no state more than 0.05 eV lower.", "+2": "It found no state more than 0.05 eV lower.", "+1": "It found no state more than 0.05 eV lower.", "0": "It found no state more than 0.05 eV lower.", "−1": "It found no state more than 0.05 eV lower.", "−2": "It found no state more than 0.05 eV lower.", "−4": "It found no state more than 0.05 eV lower."}}, "g0w0": {"method": "Our DFT code ran G₀W₀ from r²SCAN, without spin–orbit coupling, on the host's own cell, with a k-mesh of 3×3×3, and on the defect's closed shells, with the supercell's 96 sites and one k-point. A closed shell's quasiparticle gives the level with the atoms held, and our own code corrects that for the cell's size, taking its charge as a point. VASP's energy of the relaxation that follows is added where an electron leaves, and subtracted where one arrives. A level that takes several electrons at once is the mean of its steps. These levels weren't converged in the cell's size or checked against measurements, and a d or f level can depend strongly on the functional from which G₀W₀ starts.", "host's_gap_eV": 8.12, "levels": {"(+6/+5)": {"r²SCAN's_level_as_percent_of_HSE06's_gap": 20, "G₀W₀'s_level_above_its_valence_band_eV": 1.72, "as_percent_of_its_gap": 21, "steps": [{"from_charge": 6, "to_charge": 5, "G₀W₀'s_level_with_the_atoms_held_eV": 3.19, "change_in_a_larger_supercell_eV": 0.33}]}, "(+5/+4)": {"r²SCAN's_level_as_percent_of_HSE06's_gap": 35, "G₀W₀'s_level_above_its_valence_band_eV": 2.9, "as_percent_of_its_gap": 36, "steps": [{"from_charge": 4, "to_charge": 5, "G₀W₀'s_level_with_the_atoms_held_eV": 1.84, "r²SCAN's_relaxation_energy_eV": 1.19, "change_in_a_larger_supercell_eV": -0.13}]}, "(+1/0)": {"r²SCAN's_level_as_percent_of_HSE06's_gap": 71, "G₀W₀'s_level_above_its_valence_band_eV": 5.63, "as_percent_of_its_gap": 69, "steps": [{"from_charge": 0, "to_charge": 1, "G₀W₀'s_level_with_the_atoms_held_eV": 4.54, "r²SCAN's_relaxation_energy_eV": 1.13, "change_in_a_larger_supercell_eV": -0.04}]}, "(0/−1)": {"r²SCAN's_level_as_percent_of_HSE06's_gap": 72, "G₀W₀'s_level_above_its_valence_band_eV": 5.94, "as_percent_of_its_gap": 73, "steps": [{"from_charge": 0, "to_charge": -1, "G₀W₀'s_level_with_the_atoms_held_eV": 7.76, "r²SCAN's_relaxation_energy_eV": 1.84, "change_in_a_larger_supercell_eV": 0.01}]}, "(−1/−2)": {"r²SCAN's_level_as_percent_of_HSE06's_gap": 75, "G₀W₀'s_level_above_its_valence_band_eV": 5.93, "as_percent_of_its_gap": 73, "steps": [{"from_charge": -2, "to_charge": -1, "G₀W₀'s_level_with_the_atoms_held_eV": 5.05, "r²SCAN's_relaxation_energy_eV": 0.84, "change_in_a_larger_supercell_eV": 0.04}]}, "(−2/−4)": {"r²SCAN's_level_as_percent_of_HSE06's_gap": 85, "G₀W₀'s_level_above_its_valence_band_eV": 6.73, "as_percent_of_its_gap": 83, "steps": [{"from_charge": -2, "to_charge": -3, "G₀W₀'s_level_with_the_atoms_held_eV": 8.3, "r²SCAN's_relaxation_energy_eV": 1.23, "change_in_a_larger_supercell_eV": -0.08}, {"from_charge": -4, "to_charge": -3, "G₀W₀'s_level_with_the_atoms_held_eV": 5.72, "r²SCAN's_relaxation_energy_eV": 0.81, "change_in_a_larger_supercell_eV": -0.04}]}}}}, "HSE06": {"method": {"name": "HSE06 supercell at one k-point, with the atoms relaxed from where r²SCAN left them after a search in PBEsol, and corrected for its size, with r²SCAN's changes of energy in a larger supercell of 252 atoms", "program": "Our DFT code, after the semilocal runs in VASP 6.6.1, with our own scripts for the search, the relaxations and the size correction", "known_error": "As it's run here, against 9 measured levels of interstitials (all in Si or Ge), this method was 0.13 eV off on average, or 12% of the gap (28% at worst), where guessing mid-gap is 26% off. Any that it didn't find in the gap (2) count as at its edge. That missed our pass mark, since it lacked over a fifth of the levels. It gave no value for 1 more. As it's run here, against 33 measured levels of 4d and 5d metals on a site (21 in Si or Ge), this method was 0.12 eV off on average, or 10% of the gap (32% at worst), and mostly too high, where guessing mid-gap is 26% off. Any that it didn't find in the gap (6) count as at its edge. That passed our mark. The tests of the method as it's run here weren't blind: the calculation, and our rules for which values count, were refined after results on those cases had been seen, though nothing was fitted to them."}, "values": {"host_band_gap_eV": 7.25, "stable_charges": [6, 5, 4, 3, 2, 1, 0, -1, -2, -4], "transition_levels": [{"charges": "+6/+5", "above_valence_band_eV": 1.49, "below_conduction_band_eV": 5.75}, {"charges": "+5/+4", "above_valence_band_eV": 2.52, "below_conduction_band_eV": 4.72}, {"charges": "+4/+3", "above_valence_band_eV": 2.75, "below_conduction_band_eV": 4.49}, {"charges": "+3/+2", "above_valence_band_eV": 3.22, "below_conduction_band_eV": 4.03}, {"charges": "+2/+1", "above_valence_band_eV": 4.39, "below_conduction_band_eV": 2.86}, {"charges": "+1/0", "above_valence_band_eV": 5.27, "below_conduction_band_eV": 1.98}, {"charges": "0/-1", "above_valence_band_eV": 5.36, "below_conduction_band_eV": 1.88}, {"charges": "-1/-2", "above_valence_band_eV": 5.53, "below_conduction_band_eV": 1.72}, {"charges": "-2/-4", "above_valence_band_eV": 6.19, "below_conduction_band_eV": 1.06}], "capture_of_a_carrier": {"charge_before": 3, "captures": "electron", "zero_phonon_line_eV": 4.03, "relaxation_energy_eV": 0.94, "mean_phonon_energy_meV": 78, "huang_rhys_factor": 12.0, "classical_barrier_to_nonradiative_capture_eV": 2.56, "emission_peak_if_radiative_eV": 3.09, "emission_width_at_300_K_eV": 0.67}}}, "DD-RSH-CAM": {"method": {"name": "DD-RSH-CAM supercell at one k-point, with the atoms relaxed from where r²SCAN left them after a search in PBEsol, and corrected for its size, with r²SCAN's changes of energy in a larger supercell of 252 atoms", "program": "Our DFT code, after the semilocal runs in VASP 6.6.1, with our own scripts for the search, the relaxations and the size correction", "known_error": "As it's run here, against 9 measured levels of interstitials (all in Si or Ge), this method was 0.23 eV off on average, or 20% of the gap (54% at worst), and mostly too high, where guessing mid-gap is 26% off. Any that it didn't find in the gap (2) count as at its edge. That missed our pass mark, since it lacked over a fifth of the levels. It gave no value for 1 more. As it's run here, against 31 measured levels of 4d and 5d metals on a site (21 in Si or Ge), this method was 0.17 eV off on average, or 13% of the gap (32% at worst), and mostly too high, where guessing mid-gap is 25% off. Any that it didn't find in the gap (6) count as at its edge. That passed our mark. It gave no value for 2 more. The tests of the method as it's run here weren't blind: the calculation, and our rules for which values count, were refined after results on those cases had been seen, though nothing was fitted to them."}, "values": {"host_band_gap_eV": 8.89, "stable_charges": [6, 5, 4, 3, 2, 1, 0, -1, -2, -4], "transition_levels": [{"charges": "+6/+5", "above_valence_band_eV": 2.34, "below_conduction_band_eV": 6.56}, {"charges": "+5/+4", "above_valence_band_eV": 3.6, "below_conduction_band_eV": 5.29}, {"charges": "+4/+3", "above_valence_band_eV": 3.64, "below_conduction_band_eV": 5.26}, {"charges": "+3/+2", "above_valence_band_eV": 4.38, "below_conduction_band_eV": 4.52}, {"charges": "+2/+1", "above_valence_band_eV": 5.61, "below_conduction_band_eV": 3.28}, {"charges": "+1/0", "above_valence_band_eV": 6.48, "below_conduction_band_eV": 2.42}, {"charges": "0/-1", "above_valence_band_eV": 6.58, "below_conduction_band_eV": 2.31}, {"charges": "-1/-2", "above_valence_band_eV": 6.73, "below_conduction_band_eV": 2.16}, {"charges": "-2/-4", "above_valence_band_eV": 7.41, "below_conduction_band_eV": 1.49}], "capture_of_a_carrier": {"charge_before": 3, "captures": "electron", "zero_phonon_line_eV": 4.52, "relaxation_energy_eV": 1.02, "mean_phonon_energy_meV": 79, "huang_rhys_factor": 12.8, "classical_barrier_to_nonradiative_capture_eV": 3.01, "emission_peak_if_radiative_eV": 3.5, "emission_width_at_300_K_eV": 0.7}}}}, "formation_energy_from_the_elements_in_mid_gap": {"about": "The guest comes from its element at 0 K, and any atom that it replaces returns to its own, so no compound limits their chemical potentials. The Fermi level is in the middle of HSE06's gap, and each method has its own lowest charge there. The elements have r²SCAN's structures and magnetic orders in each method, but for weak moments and moves worth under 0.05 eV, and any change that r²SCAN found in a larger supercell is added in each. Unless it's noted otherwise, the r²SCAN and rev-vdW-DF2 values are VASP's, shifted by our DFT code's difference from it on single points in r²SCAN. The HSE06 value comes from the same code and supercells as its levels, with no dispersion forces. The rev-vdW-DF2 value comes from single points in VASP on r²SCAN's structures and spins, at each charge within 0.5 eV of the lowest in r²SCAN. HSE06's and rev-vdW-DF2's formation energies haven't been checked against measurements. HSE06's value rests on elemental W, and a hybrid is poorly suited to a metal with partly filled d bands.", "r²SCAN": {"program": "VASP, shifted towards our DFT code", "charge": 2, "energy_eV": 7.45}, "HSE06": {"program": "our DFT code", "charge": 2, "energy_eV": 7.39, "by_charge_with_fermi_level_at_valence_band_top_eV": {"+6": -9.84, "+5": -8.35, "+4": -5.83, "+3": -3.07, "+2": 0.14, "+1": 4.53, "0": 9.8, "−1": 15.16, "−2": 20.69, "−4": 33.06}}, "rev-vdW-DF2": {"program": "VASP, shifted towards our DFT code", "charge": 2, "energy_eV": 7.64}, "agreement": {"on_the_sign": "they agree", "spread_eV": 0.25, "spread_as_percent_of_the_mean_size": 3}}, "explaining_quantities": {"about": "These are for the first supercell, and the charges that came out stable, except those whose energy is only an estimate. Each functional relaxes from the last one's structure, and stops once it's predicted to gain under 8 meV more (16 in r²SCAN, after its first step), so distances may be a few hundredths of an Å off its own minimum, or still the last one's. One k-point can split bonds that should be equal, by as much as 6% for a soft centre in a narrow gap, and so a splitting of that size doesn't show a real distortion. A guest's move off its site may be false too. Orbitals are Kohn–Sham ones at the supercell's one k-point, which misses the band edges, and count from that functional's own valence-band top with no correction for the cell's charge, so they aren't transition levels. The nearest atoms needn't all be bonded.", "host_band_edges_on_r²SCAN's_structure_with_the_mean_potentials_aligned": {"r²SCAN": {"valence_band_top_eV": 0.0, "conduction_band_bottom_eV": 5.95}, "HSE06": {"valence_band_top_eV": -0.82, "conduction_band_bottom_eV": 6.43}}, "host_static_permittivity_in_r²SCAN_principal_values": [11.6, 11.6, 11.6], "r²SCAN": {"moments_and_shares": "within VASP's atomic spheres", "by_charge": {"+5": {"nearest_atoms_Å": {"O": [1.77, 1.84, 2.03, 2.03, 2.06]}, "the_cell's_moment_μB": 1, "moment_on_the_guest_μB": 0.78, "highest_filled_orbital": {"eV": 1.79, "percent_on_the_guest": 69}, "lowest_empty_orbital": {"eV": 3.37, "percent_on_the_guest": 70}}, "+4": {"is_settled": false, "nearest_atoms_Å": {"O": [1.78, 1.91, 2.07, 2.1, 2.11]}, "largest_move_of_a_host_atom_Å": 1.79, "the_cell's_moment_μB": 0, "highest_filled_orbital": {"eV": 2.61, "percent_on_the_guest": 66}, "lowest_empty_orbital": {"eV": 3.92, "percent_on_the_guest": 72}}, "+3": {"nearest_atoms_Å": {"O": [2.03, 2.03, 2.08, 2.08, 2.12, 2.12]}, "largest_move_of_a_host_atom_Å": 0.35, "the_cell's_moment_μB": 3, "moment_on_the_guest_μB": 2.25, "highest_filled_orbital": {"eV": 2.17, "percent_on_the_guest": 77}, "lowest_empty_orbital": {"eV": 3.39, "percent_on_the_guest": 56}}, "+2": {"nearest_atoms_Å": {"O": [2.09, 2.09, 2.13, 2.13, 2.15, 2.15], "Si": [2.61, 2.61]}, "largest_move_of_a_host_atom_Å": 0.41, "the_cell's_moment_μB": 2, "moment_on_the_guest_μB": 1.62, "highest_filled_orbital": {"eV": 2.7, "percent_on_the_guest": 58}, "lowest_empty_orbital": {"eV": 4.09, "percent_on_the_guest": 62}}, "+1": {"nearest_atoms_Å": {"O": [2.16, 2.16, 2.16, 2.16, 2.21, 2.21], "Si": [2.57, 2.57], "Hf": [2.67, 2.67]}, "largest_move_of_a_host_atom_Å": 0.49, "the_cell's_moment_μB": 1, "moment_on_the_guest_μB": 0.87, "highest_filled_orbital": {"eV": 3.49, "percent_on_the_guest": 66}, "lowest_empty_orbital": {"eV": 4.81, "percent_on_the_guest": 76}}, "0": {"nearest_atoms_Å": {"O": [2.18, 2.18, 2.22, 2.22, 2.33, 2.33], "Si": [2.42, 2.42], "Hf": [2.69, 2.69]}, "largest_move_of_a_host_atom_Å": 0.49, "the_cell's_moment_μB": 0, "highest_filled_orbital": {"eV": 3.95, "percent_on_the_guest": 76}, "lowest_empty_orbital": {"eV": 5.8, "percent_on_the_guest": 12}}, "-1": {"nearest_atoms_Å": {"O": [2.15, 2.18, 2.19, 2.2, 2.33], "Si": [2.32, 2.54], "Hf": [2.68]}, "largest_move_of_a_host_atom_Å": 0.75, "the_cell's_moment_μB": 1, "moment_on_the_guest_μB": 0.8, "highest_filled_orbital": {"eV": 3.64, "percent_on_the_guest": 60}, "lowest_empty_orbital": {"eV": 4.58, "percent_on_the_guest": 71}}, "-2": {"nearest_atoms_Å": {"O": [2.16, 2.18, 2.24, 2.28, 2.33], "Si": [2.3, 2.47], "Hf": [2.69, 2.7]}, "largest_move_of_a_host_atom_Å": 0.84, "the_cell's_moment_μB": 0, "highest_filled_orbital": {"eV": 3.81, "percent_on_the_guest": 73}, "lowest_empty_orbital": {"eV": 5.8, "percent_on_the_guest": 6}}, "-4": {"nearest_atoms_Å": {"O": [2.17, 2.17, 2.3, 2.3], "Si": [2.3, 2.31], "Hf": [2.67, 2.67]}, "largest_move_of_a_host_atom_Å": 0.85, "the_cell's_moment_μB": 0, "highest_filled_orbital": {"eV": 3.9, "percent_on_the_guest": 59}, "lowest_empty_orbital": {"eV": 5.97, "percent_on_the_guest": 2}}}}, "HSE06": {"moments_and_shares": "Hirshfeld's and Voronoi's, in our DFT code", "by_charge": {"+5": {"nearest_atoms_Å": {"O": [1.75, 1.83, 2.01, 2.01, 2.04]}, "the_cell's_moment_μB": 1, "moment_on_the_guest_μB": 0.7, "highest_filled_orbital": {"eV": 2.03, "percent_on_the_guest": 55}, "lowest_empty_orbital": {"eV": 4.75, "percent_on_the_guest": 52}}, "+4": {"nearest_atoms_Å": {"O": [1.77, 1.9, 2.05, 2.08, 2.1]}, "largest_move_of_a_host_atom_Å": 1.8, "the_cell's_moment_μB": 0, "highest_filled_orbital": {"eV": 2.98, "percent_on_the_guest": 52}, "lowest_empty_orbital": {"eV": 5.49, "percent_on_the_guest": 54}}, "+3": {"nearest_atoms_Å": {"O": [2.02, 2.02, 2.07, 2.07, 2.1, 2.1]}, "largest_move_of_a_host_atom_Å": 0.36, "the_cell's_moment_μB": 3, "moment_on_the_guest_μB": 2.0, "highest_filled_orbital": {"eV": 2.4, "percent_on_the_guest": 60}, "lowest_empty_orbital": {"eV": 4.68, "percent_on_the_guest": 40}}, "+2": {"nearest_atoms_Å": {"O": [2.08, 2.08, 2.13, 2.13, 2.13, 2.13], "Si": [2.59, 2.59]}, "largest_move_of_a_host_atom_Å": 0.4, "the_cell's_moment_μB": 2, "moment_on_the_guest_μB": 1.44, "highest_filled_orbital": {"eV": 3.15, "percent_on_the_guest": 45}, "lowest_empty_orbital": {"eV": 5.47, "percent_on_the_guest": 44}}, "+1": {"nearest_atoms_Å": {"O": [2.15, 2.15, 2.16, 2.16, 2.19, 2.2], "Si": [2.56, 2.56], "Hf": [2.69]}, "largest_move_of_a_host_atom_Å": 0.49, "the_cell's_moment_μB": 1, "moment_on_the_guest_μB": 0.77, "highest_filled_orbital": {"eV": 4.04, "percent_on_the_guest": 52}, "lowest_empty_orbital": {"eV": 6.32, "percent_on_the_guest": 52}}, "0": {"nearest_atoms_Å": {"O": [2.17, 2.17, 2.22, 2.22, 2.31, 2.31], "Si": [2.45, 2.45], "Hf": [2.68, 2.68]}, "largest_move_of_a_host_atom_Å": 0.49, "the_cell's_moment_μB": 0, "highest_filled_orbital": {"eV": 4.48, "percent_on_the_guest": 59}, "lowest_empty_orbital": {"eV": 7.05, "percent_on_the_guest": 3}}, "-1": {"nearest_atoms_Å": {"O": [2.14, 2.17, 2.17, 2.18, 2.31], "Si": [2.31, 2.53]}, "largest_move_of_a_host_atom_Å": 0.76, "the_cell's_moment_μB": 1, "moment_on_the_guest_μB": 0.72, "highest_filled_orbital": {"eV": 4.14, "percent_on_the_guest": 46}, "lowest_empty_orbital": {"eV": 5.94, "percent_on_the_guest": 48}}, "-2": {"nearest_atoms_Å": {"O": [2.16, 2.16, 2.23, 2.27, 2.32], "Si": [2.29, 2.48], "Hf": [2.67]}, "largest_move_of_a_host_atom_Å": 0.85, "the_cell's_moment_μB": 0, "highest_filled_orbital": {"eV": 4.25, "percent_on_the_guest": 54}, "lowest_empty_orbital": {"eV": 7.0, "percent_on_the_guest": 5}}, "-4": {"nearest_atoms_Å": {"O": [2.17, 2.17, 2.29, 2.3], "Si": [2.29, 2.3], "Hf": [2.67, 2.67]}, "largest_move_of_a_host_atom_Å": 0.86, "the_cell's_moment_μB": 0, "highest_filled_orbital": {"eV": 4.33, "percent_on_the_guest": 47}, "lowest_empty_orbital": {"eV": 7.19, "percent_on_the_guest": 3}}}}, "DD-RSH-CAM": {"moments_and_shares": "Hirshfeld's and Voronoi's, in our DFT code", "by_charge": {"+5": {"nearest_atoms_Å": {"O": [1.73, 1.82, 2.0, 2.01, 2.02]}, "largest_move_of_a_host_atom_Å": 1.83, "the_cell's_moment_μB": 1, "moment_on_the_guest_μB": 0.73, "highest_filled_orbital": {"eV": 2.14, "percent_on_the_guest": 56}, "lowest_empty_orbital": {"eV": 6.57, "percent_on_the_guest": 51}}, "+4": {"nearest_atoms_Å": {"O": [1.75, 1.89, 2.04, 2.06, 2.09]}, "the_cell's_moment_μB": 0, "highest_filled_orbital": {"eV": 3.37, "percent_on_the_guest": 55}, "lowest_empty_orbital": {"eV": 7.33, "percent_on_the_guest": 53}}, "+3": {"nearest_atoms_Å": {"O": [2.01, 2.01, 2.07, 2.07, 2.09, 2.09]}, "largest_move_of_a_host_atom_Å": 0.36, "the_cell's_moment_μB": 3, "moment_on_the_guest_μB": 2.07, "highest_filled_orbital": {"eV": 2.51, "percent_on_the_guest": 61}, "lowest_empty_orbital": {"eV": 6.45, "percent_on_the_guest": 38}}, "+2": {"nearest_atoms_Å": {"O": [2.07, 2.07, 2.12, 2.12, 2.13, 2.13], "Si": [2.59, 2.59]}, "largest_move_of_a_host_atom_Å": 0.39, "the_cell's_moment_μB": 2, "moment_on_the_guest_μB": 1.49, "highest_filled_orbital": {"eV": 3.85, "percent_on_the_guest": 46}, "lowest_empty_orbital": {"eV": 7.32, "percent_on_the_guest": 39}}, "+1": {"nearest_atoms_Å": {"O": [2.13, 2.13, 2.16, 2.16, 2.18, 2.18], "Si": [2.56, 2.56]}, "largest_move_of_a_host_atom_Å": 0.47, "the_cell's_moment_μB": 1, "moment_on_the_guest_μB": 0.81, "highest_filled_orbital": {"eV": 4.68, "percent_on_the_guest": 52}, "lowest_empty_orbital": {"eV": 8.18, "percent_on_the_guest": 45}}, "0": {"nearest_atoms_Å": {"O": [2.15, 2.15, 2.23, 2.23, 2.3, 2.3], "Si": [2.5, 2.5], "Hf": [2.66, 2.67]}, "largest_move_of_a_host_atom_Å": 0.48, "the_cell's_moment_μB": 0, "highest_filled_orbital": {"eV": 5.03, "percent_on_the_guest": 62}, "lowest_empty_orbital": {"eV": 8.62, "percent_on_the_guest": 3}}, "-1": {"nearest_atoms_Å": {"O": [2.14, 2.16, 2.18, 2.19, 2.3], "Si": [2.33, 2.54]}, "largest_move_of_a_host_atom_Å": 0.77, "the_cell's_moment_μB": 1, "moment_on_the_guest_μB": 0.76, "highest_filled_orbital": {"eV": 4.72, "percent_on_the_guest": 47}, "lowest_empty_orbital": {"eV": 7.68, "percent_on_the_guest": 45}}, "-2": {"nearest_atoms_Å": {"O": [2.15, 2.15, 2.23, 2.26, 2.32], "Si": [2.29, 2.49], "Hf": [2.67]}, "largest_move_of_a_host_atom_Å": 0.84, "the_cell's_moment_μB": 0, "highest_filled_orbital": {"eV": 4.84, "percent_on_the_guest": 56}, "lowest_empty_orbital": {"eV": 8.61, "percent_on_the_guest": 5}}, "-4": {"nearest_atoms_Å": {"O": [2.15, 2.15, 2.28, 2.29], "Si": [2.29, 2.3], "Hf": [2.69, 2.69]}, "largest_move_of_a_host_atom_Å": 0.85, "the_cell's_moment_μB": 0, "highest_filled_orbital": {"eV": 4.98, "percent_on_the_guest": 48}, "lowest_empty_orbital": {"eV": 8.84, "percent_on_the_guest": 2}}}}}, "structure": {"host": {"relaxed_in": "r²SCAN", "relaxed_by": "our DFT code", "origin_choice": 2, "cell": {"a": 6.581, "c": 5.971}, "sites": [["Hf", "4a", 0, 0.75, 0.125], ["Si", "4b", 0, 0.25, 0.375], ["O", "16h", 0, 0.0654, 0.1948]], "starting_structure": "a measured one from the Crystallography Open Database"}, "defect_in_r²SCAN": {"supercell_vectors_Å": [[6.581, -6.581, 5.971], [6.581, 6.581, 5.971], [-6.581, -6.581, 5.971]], "the_16_nearest_atoms_from_the_guest_by_charge_Å": {"+6": [["O", 1.05, 0.15, -1.41], ["O", -0.24, 1.66, 0.69], ["O", -0.18, -1.84, -0.16], ["O", 1.02, -0.39, 1.64], ["O", -1.78, 0.24, -0.9], ["O", -1.91, -0.53, 1.4], ["O", 2.39, 1.7, 0.68], ["Si", 1.84, -1.87, 1.49], ["Hf", -2.32, 1.62, 1.19], ["Hf", 1.18, -1.99, -2.02], ["Hf", -2.27, -2.02, -0.55], ["O", 2.43, -1.91, 0.02], ["O", -0.91, -1.92, -2.43], ["Si", -2.09, 1.56, -1.95], ["Hf", 1.14, 1.61, 2.6], ["O", 1.31, 2.77, -1.64]], "+5": [["O", 1.04, 0.06, -1.43], ["O", -0.17, 1.66, 0.77], ["O", -1.82, 0.2, -0.88], ["O", 1.09, -0.51, 1.64], ["O", 0.01, -2.06, 0.0], ["O", -1.8, -0.6, 1.4], ["Si", 1.33, -2.06, 1.04], ["Hf", -2.24, 1.61, 1.21], ["Hf", -2.19, -2.03, -0.5], ["O", 2.47, 1.64, 0.72], ["Hf", 1.28, -2.06, -2.02], ["O", -0.86, -1.96, -2.33], ["Si", -2.05, 1.5, -1.93], ["O", 2.46, -2.04, -0.08], ["Hf", 1.2, 1.53, 2.6], ["O", 1.41, 2.69, -1.61]], "+4, not settled": [["O", 1.02, 0.12, -1.46], ["O", -0.11, 1.74, 0.8], ["O", 1.14, -0.45, 1.67], ["O", 0.09, -2.09, 0.01], ["O", -1.89, 0.33, -0.89], ["O", -1.76, -0.51, 1.42], ["Si", 1.39, -1.98, 1.03], ["Hf", -2.04, -1.86, -0.52], ["Hf", -2.14, 1.7, 1.17], ["Hf", 1.34, -1.96, -2.03], ["O", -0.79, -1.87, -2.37], ["O", 2.54, 1.71, 0.69], ["O", 2.54, -1.93, -0.09], ["Si", -2.01, 1.6, -1.93], ["Hf", 1.23, 1.6, 2.55], ["O", -0.78, 1.6, -3.0]], "+3": [["O", -1.98, 0.36, -0.24], ["O", 1.98, 0.36, 0.24], ["O", -0.42, -1.67, 1.17], ["O", 0.42, -1.67, -1.17], ["O", 0.39, 1.45, -1.49], ["O", -0.38, 1.46, 1.49], ["Si", -1.86, 1.7, 0.76], ["Si", 1.86, 1.7, -0.76], ["Hf", -1.85, -1.92, -0.83], ["Hf", 1.85, -1.92, 0.84], ["O", -1.67, -0.53, -2.6], ["O", 1.67, -0.53, 2.6], ["Hf", 1.75, 1.59, 2.28], ["Hf", -1.75, 1.6, -2.28], ["Si", 1.69, -1.73, -2.25], ["Si", -1.69, -1.73, 2.25]], "+2": [["O", 2.05, 0.35, 0.25], ["O", -2.05, 0.35, -0.25], ["O", 0.41, -1.71, -1.2], ["O", -0.41, -1.71, 1.2], ["O", 0.4, 1.46, -1.53], ["O", -0.4, 1.46, 1.53], ["Si", 1.86, 1.67, -0.75], ["Si", -1.86, 1.68, 0.75], ["Hf", -1.79, -1.84, -0.81], ["Hf", 1.79, -1.85, 0.81], ["O", -1.67, -0.51, -2.62], ["O", 1.67, -0.51, 2.62], ["Hf", 1.74, 1.59, 2.27], ["Hf", -1.74, 1.59, -2.27], ["Si", 1.67, -1.74, -2.26], ["Si", -1.68, -1.74, 2.26]], "+1": [["O", -2.13, 0.3, -0.23], ["O", -0.43, -1.75, 1.19], ["O", 0.43, -1.75, -1.19], ["O", 2.13, 0.3, 0.23], ["O", 0.45, 1.45, -1.61], ["O", -0.44, 1.45, 1.61], ["Si", -1.87, 1.6, 0.77], ["Si", 1.87, 1.59, -0.77], ["Hf", -1.75, -1.84, -0.81], ["Hf", 1.75, -1.84, 0.81], ["Hf", -1.7, 1.5, -2.22], ["Hf", 1.7, 1.5, 2.22], ["O", -1.7, -0.57, -2.64], ["O", 1.7, -0.57, 2.65], ["O", -1.77, 2.74, -0.35], ["O", 1.78, 2.74, 0.35]], "0": [["O", 2.14, 0.24, -0.35], ["O", -2.14, 0.23, 0.33], ["O", -0.4, -1.8, -1.24], ["O", 0.39, -1.81, 1.23], ["O", -0.44, 1.44, -1.78], ["O", 0.43, 1.45, 1.77], ["Si", 1.75, 1.5, 0.72], ["Si", -1.76, 1.5, -0.73], ["Hf", 1.73, -1.89, -0.81], ["Hf", -1.74, -1.89, 0.8], ["Hf", -1.69, 1.44, 2.22], ["Hf", 1.69, 1.44, -2.23], ["O", -1.7, -0.63, 2.67], ["O", 1.69, -0.63, -2.68], ["O", 1.77, 2.71, -0.35], ["O", -1.78, 2.7, 0.34]], "-1": [["O", 2.11, 0.16, -0.37], ["O", -2.13, 0.26, 0.34], ["O", 0.41, -1.77, 1.23], ["O", -0.53, 1.42, -1.59], ["Si", 1.42, 1.54, 1.01], ["O", -0.44, -1.99, -1.12], ["Si", -1.89, 1.56, -0.65], ["Hf", 1.74, -1.9, -0.75], ["Hf", -1.76, -1.88, 0.89], ["Hf", 1.67, 1.41, -2.04], ["Hf", -1.56, 1.46, 2.27], ["O", 1.61, -0.64, -2.62], ["O", 0.47, 2.12, 2.27], ["O", 1.67, 2.68, -0.19], ["O", -1.69, -0.61, 2.74], ["O", -1.81, 2.74, 0.43]], "-2": [["O", 2.12, 0.12, -0.39], ["O", -2.14, 0.23, 0.33], ["O", 0.43, -1.83, 1.23], ["O", -0.51, 1.45, -1.69], ["Si", 1.4, 1.53, 1.0], ["O", -0.38, -1.99, -1.16], ["Si", -1.81, 1.54, -0.66], ["Hf", -1.72, -1.87, 0.89], ["Hf", 1.75, -1.91, -0.75], ["Hf", -1.43, 1.38, 2.16], ["Hf", 1.67, 1.37, -2.02], ["O", 1.65, -0.66, -2.64], ["O", 0.52, 2.19, 2.27], ["O", 1.74, 2.68, -0.2], ["O", -1.7, -0.65, 2.74], ["Si", -1.66, -1.89, -2.15]], "-4": [["O", 2.11, 0.2, 0.44], ["O", -2.11, 0.19, -0.45], ["O", 0.36, -1.91, -1.23], ["O", -0.36, -1.91, 1.23], ["Si", 1.39, 1.59, -0.91], ["Si", -1.39, 1.6, 0.91], ["Hf", 1.76, -1.8, 0.87], ["Hf", -1.76, -1.81, -0.88], ["Hf", -1.45, 1.43, -2.01], ["Hf", 1.45, 1.43, 2.01], ["O", 0.52, 2.28, -2.17], ["O", -0.52, 2.29, 2.17], ["Si", 1.63, -1.74, -2.22], ["Si", -1.63, -1.74, 2.22], ["O", -1.69, -0.59, -2.74], ["O", 1.7, -0.59, 2.73]]}}}, "notes": {"on all the methods": ["Charges from +6 to −4 were calculated, in a supercell of 96 atoms whose images lie 11.1 Å apart. There, at one mean-value k-point, away from Γ, VASP relaxed 180 defect structures with PBEsol, and then, with r²SCAN, the best at each charge that the defect held. A relaxation stops, often at its first step in the second functional, once it is predicted to gain under 4 meV more in the first or 8 meV in the second (16 after its first step), and that gain is counted. One that runs out of steps may have up to 50 meV left. The size correction (after Kumagai and Oba) uses a static permittivity of 11.6. Of the structures in PBEsol, 104 began from random places, at charges of +6, +5, +3, +2, +1, 0, −1, −2, −3 and −4. Where PBEsol left other forms near the best there, the lowest few were relaxed in r²SCAN too. Last, 21 in PBEsol began from the best structure of a nearby charge, which led to a lower state at a charge of +4. That stage, with its finds carried to nearby charges, lowered the first supercell's own state by 0.59 eV at +4. Since the first supercell's size can decide between close structures, one more of them, at a charge of +6, was relaxed in r²SCAN in a larger one too. For the charge +6 such a structure lies 0.24 eV (3% of HSE06's gap) below the earlier choice there, and 0.07 eV above it in the first supercell. It takes that one's place in both cells. A structure that was replaced didn't go on to the hybrids, in which it could be the lower.", "Only its likeliest places and some random ones were calculated, so a lower one may have been missed.", "A guest that takes a host atom's site, and leaves that atom between the others, can count as this defect too, but the search often misses such forms. The values aren't compared with those of the two as separate defects, which may cost less.", "Only the nearest neighbours are listed, so longer bonds may be left out.", "Every value leaves out spin–orbit coupling, which in r²SCAN hardly changes the host's gap. It is strong in the 5d shell of W, so any level or spin that involves that shell is less sure.", "The host was relaxed with its symmetry kept. On a coarser k-mesh that both codes took, VASP's gap with the supercell's PAW files differs from our DFT code's in HSE06 by −0.108 eV (−1.5%), and in DD-RSH-CAM by −0.195 eV (−2.2%). The conduction-band bottom is set by our DFT code's gap, so depths below it from VASP's cells would change by as much against VASP's own.", "DD-RSH-CAM's share of exact exchange comes from the electronic permittivity in r²SCAN, and wasn't made self-consistent. Fitted to the screening in the random-phase approximation on r²SCAN's bands, its inverse range is 1.49 Å⁻¹.", "The search can still miss a lower structure. In 91 settled defects of a random sample, twelve further random starting structures at each charge that they held lowered the least energy at some Fermi level by over 0.1 eV in 11, in r²SCAN's first supercell. The median of those falls was 0.4 eV (17% of the gap), and the largest 1.9 eV. Counting unstable charges too, 27 of 424 states fell by over 0.1 eV. This record's values include no such further random structures.", "To scale any error here, 0.1 eV is 1.4% of this crystal's gap in HSE06. The tests and other runs of ours that the methods' notes cite mostly used earlier builds of the programs."], "on r²SCAN": ["Unless it is said below, a deep level stays put while those edges move, so its depth changes by that edge's shift.", "With r²SCAN, VASP also relaxed the states that are stable or nearly so in a larger supercell, of 252 atoms whose images lie 14.5 Å apart, and corrected them likewise. That changed their energies by −0.24 eV at +6, +0.09 eV at +5, −0.04 eV at +4, +0.01 eV at +3, −0.02 eV at +2, 0.00 eV at +1, −0.05 eV at 0, −0.03 eV at −1, +0.01 eV at −2, −0.07 eV at −3 and −0.11 eV at −4. The results include those changes, while the structures and the relaxation that follows a capture are the first cell's. Any other charge takes the change of the nearest one that was repeated, or of that one's earlier structure where the larger cell chose another. Counting from the valence-band top, and with the structures that the larger cell chose, the first cell alone gave (+6/+5) at 1.11 eV; (+5/+3) at 2.60 eV; (+3/+2) at 3.17 eV; (+2/+1) at 4.28 eV; (+1/0) at 5.18 eV; (0/−1) at 5.23 eV; (−1/−2) at 5.41 eV; (−2/−4) at 6.19 eV. A still larger cell might move (+6/+5) and (+5/+4) by up to as much again, either way.", "The level (−2/−4) takes more than one electron at once (negative U), and there the charge −3 lies 0.13 eV higher.", "At a charge of +4, it has 5 O at 1.78 to 2.11 Å, and one Si atom has moved 1.8 Å away from it. At a charge of +3, with three unpaired electrons and 80% of the atoms' spin on one W, it has 6 O at 2.03 to 2.12 Å. At a charge of +2, with two unpaired electrons and 86% of the atoms' spin on one W, it has 6 O at 2.09 to 2.15 Å.", "At a charge of +3 the defect can capture an electron from the conduction-band bottom, which frees 4.10 eV. The atoms then move, by 2.1 amu^½ Å in mass-weighted distance, and give 0.92 eV to phonons, so the emission peaks at 3.18 eV. Of that relaxation, 0.33 eV is the correction for the cell's size, mostly for the ions' polarisation beyond it. The motion and its forces are only those within the cell. By the forces that set off that motion, the phonons' mean energy is 76 meV, and so the Huang–Rhys factor is 12. That makes the band 0.62 eV wide at half its height in the cold, and 0.66 eV at 300 K. The two states' parabolas cross 2.7 eV up, which is the classical barrier to capture without light. Any error in HSE06's gap passes into these energies. Stiff modes rule the phonons' mean energy, so the Huang–Rhys factor is a lower bound. This isn't the light of a transition within W's own d or f shells, which wasn't calculated. The electron is taken from its band's edge, though by this method it first traps itself in this crystal, by 0.55 eV, which would lower the zero-phonon line by as much. In our tests of an earlier version of this method in GaN, emission peaks were 0.15 to 0.9 eV too low, or 4 to 26% of its gap.", "Where W has a partly filled d or f shell, its levels are less sure, since r²SCAN misplaces such a shell. The spin isn't settled, since in the first supercell, with two unpaired electrons the charge of +4 lies only about 0.09 eV higher than with none. At a charge of +6 the correction for the cell's size is 6.1 eV. It takes the charge as a point, and hasn't been tested here at so high a charge, so what rests on that state is less sure than usual.", "With the Fermi level less than 1.61 eV above the valence-band top its energy is below zero, so it would form until it had pushed the Fermi level back.", "The size correction reaches 6.1 eV in the first supercell, so the energy at a charge of +6, +5, +4, +3 and −4 is less sure. The charges +4, 0 and −1 are stable by 0.10 eV at most, which is within this method's error, so they may not all be stable. Its structure at a charge of +1, 0, −1, −2 and −4 isn't described here, and may differ by bonds that are broken or made. HSE06 often makes so wide a gap too narrow, by a few tenths of an eV or, in the widest, by over 2 eV, so levels may lie further from one edge or both than is given, and one just inside the true gap may be missed. The edges' error also passes into the formation energies of charged states, and of those with a shallow or localised carrier.", "The chemical potentials rest on energies at 0 K in r²SCAN, by our DFT code, of the elements, the host and any competing phases, each relaxed within its symmetry and searched for lower magnetic states in small cells. Those phases were picked from lists of known and predicted crystals by earlier calculations and learned potentials' estimates, so one may have been missed. Unmeasured cells that seem to be only the host with a little of the guest weren't counted."], "on HSE06": ["Our DFT code then relaxed the perfect cell and 13 of the defect's structures in HSE06, on the same lattice. The perfect cell's atoms moved by up to 0.01 Å, which gained 0.07 eV, and the defect's structures were given the same moves beforehand. The valence-band top and the gap of 7.24 eV are HSE06's by our DFT code for the crystal's own cell, whose atoms were relaxed likewise, but on a k-mesh and with its symmetry kept. That hardly changed the gap.", "At each structure's end our DFT code searched for a lower electronic state, with the net spin free. The atoms were held in that search, so it can miss a state that is lower only once they have moved. For the states that count it found none more than 0.03 eV lower.", "With r²SCAN, VASP also relaxed the states that are stable or nearly so in a larger supercell, of 252 atoms whose images lie 14.5 Å apart, and corrected them likewise. That changed their energies by −0.24 eV at +6, +0.09 eV at +5, −0.04 eV at +4, +0.01 eV at +3, −0.02 eV at +2, 0.00 eV at +1, −0.05 eV at 0, −0.03 eV at −1, +0.01 eV at −2, −0.07 eV at −3 and −0.11 eV at −4. HSE06 wasn't run in that cell, and its energies at those charges are given the same changes. A still larger cell might move a level by up to as much again, either way. Any other charge takes the change of the nearest one that was repeated, or of that one's earlier structure where the larger cell chose another.", "It takes more than one electron at once (negative U), and there the charge −3 lies 0.17 eV higher.", "Counting from the valence-band top, the study from r²SCAN's energies, in the same gap, has (+6/+5) at 1.45 eV; (+5/+4) at 2.51 eV; (+4/+3) at 2.61 eV; (+3/+2) at 3.14 eV; (+2/+1) at 4.29 eV; (+1/0) at 5.14 eV; (0/−1) at 5.24 eV; (−1/−2) at 5.45 eV; (−2/−4) at 6.13 eV.", "At a charge of +3, with three unpaired electrons and 67% of the atoms' spin on one W, it has 6 O at 2.02 to 2.10 Å. At a charge of +2, with two unpaired electrons and 72% of the atoms' spin on one W, it has 6 O at 2.08 to 2.13 Å.", "The defect's own relaxation in HSE06 gained 0.04 eV at +6, 0.04 eV at +5, 0.04 eV at +4, 0.03 eV at +3, 0.04 eV at +2, 0.03 eV at +1, 0.06 eV at 0, 0.03 eV at −1, 0.04 eV at −2, 0.05 eV at −3 and 0.05 eV at −4.", "At a charge of +3 the defect can capture an electron from the conduction-band bottom, which frees 4.03 eV. Of that relaxation, 0.33 eV is the correction for the cell's size, mostly for the ions' polarisation beyond it. The motion and its forces are only those within the cell. By the forces that set off that motion, the phonons' mean energy is 78 meV, and so the Huang–Rhys factor is 12. That makes the band 0.64 eV wide at half its height in the cold, and 0.67 eV at 300 K. The two states' parabolas cross 2.6 eV up, which is the classical barrier to capture without light. Any error in HSE06's gap passes into these energies. Stiff modes rule the phonons' mean energy, so the Huang–Rhys factor is a lower bound. This isn't the light of a transition within W's own d or f shells, which wasn't calculated. This hybrid's light, as it's calculated here, wasn't checked against measurement.", "Where W has a partly filled d or f shell, its levels are less sure, since its starting structures and spins come from semilocal functionals, and a hybrid too can misplace such a shell. At a charge of +6 the correction for the cell's size is 5.2 eV. It takes the charge as a point, and hasn't been tested here at so high a charge, so what rests on that state is less sure than usual.", "The charges +4, 0 and −1 are stable by 0.11 eV at most, which is within this method's error, so they may not all be stable. HSE06 often makes so wide a gap too narrow, by a few tenths of an eV or, in the widest, by over 2 eV, so levels may lie further from one edge or both than is given, and one just inside the true gap may be missed."], "on DD-RSH-CAM": ["Our DFT code then relaxed the perfect cell and 13 of the defect's structures in DD-RSH-CAM, on the same lattice. The perfect cell's atoms moved by up to 0.01 Å, which gained 0.30 eV, and the defect's structures were given the same moves beforehand. The valence-band top and the gap of 8.89 eV are DD-RSH-CAM's by our DFT code for the crystal's own cell, whose atoms were relaxed likewise, but on a k-mesh and with its symmetry kept. That narrowed the gap by 0.03 eV. DD-RSH-CAM's share of exact exchange falls from 100% at short range to 27% at long range, which is the inverse of the crystal's electronic permittivity, and is half way between at 0.3 Å. Where a band edge is made of d levels whose shell isn't full, DD-RSH-CAM's gap can be far too wide: by 1 to 3 eV in the monoxides from MnO to NiO (Liu et al., 2020, J. Phys.: Condens. Matter 32, 015502). In our tests it is 0.7 eV too wide in TiO₂, whose shell is empty, and in LiCoO₂, whose cobalt has no moment, it is 6.5 eV where HSE06 gives 4.2.", "At each structure's end our DFT code searched for a lower electronic state, with the net spin free. The atoms were held in that search, so it can miss a state that is lower only once they have moved. For the states that count it found none more than 0.03 eV lower.", "With r²SCAN, VASP also relaxed the states that are stable or nearly so in a larger supercell, of 252 atoms whose images lie 14.5 Å apart, and corrected them likewise. That changed their energies by −0.24 eV at +6, +0.09 eV at +5, −0.04 eV at +4, +0.01 eV at +3, −0.02 eV at +2, 0.00 eV at +1, −0.05 eV at 0, −0.03 eV at −1, +0.01 eV at −2, −0.07 eV at −3 and −0.11 eV at −4. DD-RSH-CAM wasn't run in that cell, and its energies at those charges are given the same changes. A still larger cell might move a level by up to as much again, either way. Any other charge takes the change of the nearest one that was repeated, or of that one's earlier structure where the larger cell chose another.", "As the Fermi level rises through the gap, the defect's charge goes from +6 to +5, then +4, then +3, then +2, then +1, then 0, then −1, then −2, then −4. (+6/+5) lies 2.34 eV above the valence-band top and 6.56 eV below the conduction-band bottom. (+5/+4) lies 3.60 eV above the valence-band top and 5.29 eV below the conduction-band bottom. (+4/+3) lies 3.64 eV above the valence-band top and 5.26 eV below the conduction-band bottom. (+3/+2) lies 4.38 eV above the valence-band top and 4.52 eV below the conduction-band bottom. (+2/+1) lies 5.61 eV above the valence-band top and 3.28 eV below the conduction-band bottom. (+1/0) lies 6.48 eV above the valence-band top and 2.42 eV below the conduction-band bottom. (0/−1) lies 6.58 eV above the valence-band top and 2.31 eV below the conduction-band bottom. (−1/−2) lies 6.73 eV above the valence-band top and 2.16 eV below the conduction-band bottom. (−2/−4) lies 7.41 eV above the valence-band top and 1.49 eV below the conduction-band bottom. It takes more than one electron at once (negative U), and there the charge −3 lies 0.14 eV higher.", "Counting from the valence-band top, the study from r²SCAN's energies, in HSE06's gap of 7.2 eV, has (+6/+5) at 1.45 eV; (+5/+4) at 2.51 eV; (+4/+3) at 2.61 eV; (+3/+2) at 3.14 eV; (+2/+1) at 4.29 eV; (+1/0) at 5.14 eV; (0/−1) at 5.24 eV; (−1/−2) at 5.45 eV; (−2/−4) at 6.13 eV.", "At a charge of +2, with two unpaired electrons and 74% of the atoms' spin on one W, it has 6 O at 2.07 to 2.13 Å.", "The defect's own relaxation in DD-RSH-CAM gained 0.16 eV at +6, 0.12 eV at +5, 0.11 eV at +4, 0.05 eV at +3, 0.05 eV at +2, 0.04 eV at +1, 0.11 eV at 0, 0.06 eV at −1, 0.07 eV at −2, 0.10 eV at −3 and 0.08 eV at −4.", "At a charge of +3 the defect can capture an electron from the conduction-band bottom, which frees 4.52 eV. The atoms then move, by 1.9 amu^½ Å in mass-weighted distance, and give 1.02 eV to phonons, so the emission peaks at 3.50 eV. Of that relaxation, 0.37 eV is the correction for the cell's size, mostly for the ions' polarisation beyond it. The motion and its forces are only those within the cell. By the forces that set off that motion, the phonons' mean energy is 79 meV, and so the Huang–Rhys factor is 13. That makes the band 0.67 eV wide at half its height in the cold, and 0.70 eV at 300 K. The two states' parabolas cross 3.0 eV up, which is the classical barrier to capture without light. Any error in DD-RSH-CAM's gap passes into these energies. Stiff modes rule the phonons' mean energy, so the Huang–Rhys factor is a lower bound. This isn't the light of a transition within W's own d or f shells, which wasn't calculated. This hybrid's light, as it's calculated here, wasn't checked against measurement.", "Where W has a partly filled d or f shell, its levels are less sure, since its starting structures and spins come from semilocal functionals, and a hybrid too can misplace such a shell. At a charge of +6 the correction for the cell's size is 5.1 eV. It takes the charge as a point, and hasn't been tested here at so high a charge, so what rests on that state is less sure than usual.", "The charges +4, 0 and −1 are stable by 0.08 eV at most, which is within this method's error, so they may not all be stable."]}, "run_times": ["HSE06 single point, with a search for lower states, in our DFT code, 2 runs (96 to 97 atoms): 658 to 1,638 s each on 8 vCPUs (AMD EPYC, Intel Xeon).", "HSE06 relaxation, with a search for lower states, in our DFT code, 14 runs (96 to 97 atoms): 410 to 4,006 s each on 8 vCPUs (AMD EPYC, Intel Xeon).", "HSE06 band edges of the host in our DFT code (12 atoms): 18 s on 16 vCPUs (AMD EPYC).", "HSE06 relaxation of the host's own cell in our DFT code (12 atoms): 39 s on 8 vCPUs (AMD EPYC).", "HSE06 band edges of the host in our DFT code (12 atoms): 88 s on 8 vCPUs (Intel Xeon).", "DD-RSH-CAM single point, with a search for lower states, in our DFT code, 2 runs (96 to 97 atoms): 839 to 1,616 s each on 8 vCPUs (AMD EPYC, Intel Xeon).", "DD-RSH-CAM relaxation, with a search for lower states, in our DFT code, 14 runs (96 to 97 atoms): 620 to 12,621 s each on 8 vCPUs (AMD EPYC, Intel Xeon).", "DD-RSH-CAM band edges of the host in our DFT code (12 atoms): 33 s on 16 vCPUs (AMD EPYC).", "DD-RSH-CAM relaxation of the host's own cell in our DFT code (12 atoms): 637 s on 8 vCPUs (Intel Xeon).", "DD-RSH-CAM band edges of the host in our DFT code (12 atoms): 148 s on 8 vCPUs (Intel Xeon).", "HSE06 single point of a reference in our DFT code (1 atoms): 19 s on 8 vCPUs (AMD EPYC).", "r²SCAN single point, with a search for lower states, in our DFT code, 11 runs (96 to 97 atoms): 58 to 512 s each on 8 vCPUs (AMD EPYC, Intel Xeon).", "r²SCAN single point of a reference in our DFT code (1 atoms): 4 s on 8 vCPUs (AMD EPYC).", "G₀W₀ of the host in our DFT code (12 atoms): 10 s on 16 vCPUs (AMD EPYC).", "G₀W₀ of a doped supercell in our DFT code, 5 runs (97 atoms): 87 to 257 s each on 16 vCPUs (Intel Xeon)."]}